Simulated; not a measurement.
{"material": "Hf0.5Zr0.5O2 with Lu on 6.25% of the cation sites and compensating vacancies on 1.56% of the O sites, stress-free", "wanted": "its permittivity, stiffness and piezoelectric constants", "series": ["Hf0.5Zr0.5O2 with 2 X on cation sites and 1 anion vacancy, in a cell of 32 formula units, stress-free: the element X changes", "Fluorite oxides with 2 Lu on cation sites and 1 anion vacancy, in a cell of 32 formula units, stress-free: the host changes", "Hf0.5Zr0.5O2 with 2n Lu on cation sites and n anion vacancies, in a cell of 32 formula units, stress-free: the number n changes"], "method": "Plane-wave PAW DFT in our DFT code, at 0 K, in a neutral periodic cell of 32 formula units, Hf15Zr15Lu2O63, with a smooth cutoff centred at 570 eV (510 in HSE06). Structures were searched with the learned potential PET-MAD, and relaxed on the forces of r²SCAN+rVV10. The cations are in one fixed quasi-random arrangement. Vacancies and guest anions are on the lowest sites that a search of each stress-free phase found. The search for the tetragonal phase leans against forms in which Hf and Zr lose their eighth bond, so such a form can lie lower. The cell's edges are relaxed and its angles held, but for the monoclinic one. Values in r²SCAN, PBEsol, LDA and HSE06 are each relaxed again in that functional, on its own lattice. Gaps are between the last filled and the first empty level on four k-points that include Γ, after a search for lower electronic states. Optical permittivities and Born charges are by perturbation theory, on k-points that our DFT code refines. The ions' harmonic response, the stiffness and the Berry phases are by finite differences on the k-point (¼, ¼, ¼), and in HSE06 on those four points.", "definitions": "Permittivities are relative and at fixed strain, stiffnesses are at fixed field, and piezoelectric constants are the proper ones. All are those of one domain, with no part from moving walls, hopping defects or a change of phase. Axes 1, 2 and 3 are x, y and z, which lie along or near each cell's a, b and c. In the polar phase a is the long axis, and c points along the polarisation as counted from the fluorite structure. The tetragonal phase has a cell like the fluorite's, and its fourfold axis is that of its largest shift, which is usually a. d33f is along c, with the plane across it clamped. A mean is a third of the trace. The effective polar frequency is that at which one vibration with all the Born charges' strength would give the ions' part of the permittivity. The shifts are means along axis 3, for a field or a strain along it, and linearity is tested only there. Coordinations are Hoppe's effective ones.", "known_errors": ["Mean errors of r²SCAN+rVV10 against measurements at room temperature, with marks that were set beforehand: monoclinic and polar fluorites' static permittivity, 17% on 4 values (mark 25%); bulk yttria-stabilised zirconia's static permittivity, 21% on 4 values (mark 20%) and 44% on 1 change with doping, which misses; doped tetragonal and cubic films' static permittivity, 41% on 6 values (mark 25%), which misses; yttria-stabilised zirconia's optical permittivity, 9% on 1 value (mark 10%).", "For HfO2 and its alloys alone, the sizes were off by these amounts: static permittivity −31 to +145% (8 values).", "For ZrO2 and its alloys alone, the sizes were off by these amounts: static permittivity −11 to +27% (6 values); optical permittivity +9% (1 value).", "Laboratories differ by up to about half on these permittivities. Stiffnesses, piezoelectric constants, strained films and uncompensated vacancies weren't checked against measurements.", "Against denser k-meshes, in one or two doped cells, the semilocal permittivities, stiffnesses and e33 moved by 0.2% at most, and the shears' e by under 2%, but the one k-point splits tetragonal HfO2's two equal principal values by up to 6%.", "In 16 polar cells VASP, along our DFT code's patterns of shifts, differed on average by 2.9% in the ions' part of ε33, 3.7% in e33 and 0.6% in C33.", "In 3 doped hafnias, the standard deviation between two or three quasi-random arrangements was 0 to 2% in the monoclinic phase's mean static permittivity, 1 to 5% in the polar one's, 18 to 39% in the tetragonal one's and 7 to 43% in e33.", "In 5 doped zirconias, the standard deviation between two or three quasi-random arrangements was 0 to 1% in the monoclinic phase's mean static permittivity, 1 to 10% in the polar one's, 2 to 7% in the tetragonal one's and 3 to 32% in e33."], "phases": {"polar orthorhombic (Pca2₁)": {"mean_static_permittivity": {"r²SCAN+rVV10": 22.6, "r²SCAN": 23.3, "PBEsol": 23.9, "LDA": 22.5, "HSE06": 22.4}, "static_permittivity_11_22_33": {"r²SCAN+rVV10": [19.7, 23.9, 24.1], "r²SCAN": [20.2, 24.8, 24.8], "PBEsol": [20.9, 25.7, 25.0], "LDA": [19.8, 24.2, 23.6], "HSE06": [19.4, 23.7, 24.1]}, "mean_optical_permittivity": {"r²SCAN+rVV10": 4.83, "r²SCAN": 4.8, "PBEsol": 5.25, "LDA": 5.25, "HSE06": 4.48}, "e33_C_per_m2": {"r²SCAN+rVV10": -1.35, "r²SCAN": -1.18, "PBEsol": -1.26, "LDA": -1.44, "HSE06": -1.15}, "e31_C_per_m2": {"r²SCAN+rVV10": -1.26, "r²SCAN": -1.51, "PBEsol": -1.22, "LDA": -0.9, "HSE06": -1.57}, "e32_C_per_m2": {"r²SCAN+rVV10": -1.51, "r²SCAN": -1.49, "PBEsol": -1.43, "LDA": -1.4, "HSE06": -1.43}, "e15_C_per_m2": {"r²SCAN+rVV10": -0.18, "r²SCAN": -0.23, "PBEsol": -0.18, "LDA": -0.1, "HSE06": -0.25}, "e24_C_per_m2": {"r²SCAN+rVV10": 0.66, "r²SCAN": 0.65, "PBEsol": 0.7, "LDA": 0.73, "HSE06": 0.57}, "d33_pm_per_V": {"r²SCAN+rVV10": -2.2, "r²SCAN": -1.5, "PBEsol": -2.0, "LDA": -2.8, "HSE06": -1.4}, "d31_pm_per_V": {"r²SCAN+rVV10": -1.6, "r²SCAN": -2.8, "PBEsol": -1.7, "LDA": -0.3, "HSE06": -3.2}, "d32_pm_per_V": {"r²SCAN+rVV10": -2.5, "r²SCAN": -2.3, "PBEsol": -2.5, "LDA": -2.5, "HSE06": -2.0}, "d15_pm_per_V": {"r²SCAN+rVV10": -2.1, "r²SCAN": -2.9, "PBEsol": -2.3, "LDA": -1.2, "HSE06": -3.2}, "d24_pm_per_V": {"r²SCAN+rVV10": 7.6, "r²SCAN": 7.6, "PBEsol": 8.6, "LDA": 8.5, "HSE06": 6.5}, "d33f_pm_per_V": {"r²SCAN+rVV10": -3.51, "r²SCAN": -3.06, "PBEsol": -3.42, "LDA": -3.76, "HSE06": -2.9}, "C11_C22_C33_GPa": {"r²SCAN+rVV10": [379, 390, 385], "r²SCAN": [359, 388, 388], "PBEsol": [364, 374, 371], "LDA": [398, 393, 385], "HSE06": [354, 398, 398]}, "C23_C13_C12_GPa": {"r²SCAN+rVV10": [129, 118, 152], "r²SCAN": [129, 109, 142], "PBEsol": [127, 117, 148], "LDA": [136, 134, 167], "HSE06": [130, 106, 139]}, "C44_C55_C66_GPa": {"r²SCAN+rVV10": [87, 84, 120], "r²SCAN": [85, 79, 115], "PBEsol": [81, 79, 114], "LDA": [85, 87, 123], "HSE06": [88, 78, 115]}, "Hill_bulk_and_shear_moduli_GPa": {"r²SCAN+rVV10": [217, 107], "r²SCAN": [210, 104], "PBEsol": [210, 101], "LDA": [228, 107], "HSE06": [210, 105]}, "gap_eV": {"r²SCAN+rVV10": 3.79, "r²SCAN": 3.87, "PBEsol": 3.4, "LDA": 3.36, "HSE06": 4.99}, "lattice_constants_A": {"r²SCAN+rVV10": [5.255, 5.051, 5.086], "r²SCAN": [5.272, 5.062, 5.101], "PBEsol": [5.248, 5.045, 5.079], "LDA": [5.201, 5.007, 5.037], "HSE06": [5.263, 5.058, 5.095]}, "what_explains_them_in_r²SCAN+rVV10": {"volume_per_cation_site_A3": 33.74, "density_g_per_cm3": 8.309, "by_element": {"Lu": {"coordination": 6.3, "bond_A": 2.217, "bader_charge_e": 2.21, "mean_born_charge_e": 3.86, "shift_against_O_pm_per_MV_per_cm": 0.94, "shift_against_O_pm_per_percent_of_strain": -1.48}, "Hf": {"coordination": 6.7, "bond_A": 2.131, "bader_charge_e": 2.73, "mean_born_charge_e": 5.21, "shift_against_O_pm_per_MV_per_cm": 0.77, "shift_against_O_pm_per_percent_of_strain": -1.0}, "Zr": {"coordination": 6.6, "bond_A": 2.142, "bader_charge_e": 2.69, "mean_born_charge_e": 5.3, "shift_against_O_pm_per_MV_per_cm": 0.83, "shift_against_O_pm_per_percent_of_strain": -1.02}, "O": {"coordination": 3.4, "bond_A": 2.139, "bader_charge_e": -1.36, "mean_born_charge_e": -2.63}}, "largest_shear_stress_that_the_held_shape_leaves_GPa": 0.6, "anions'_mean_polar_shift_A": 0.273, "vacancies'_and_guest_anions'_sites": [{"what": "anion vacancy", "bonded_sites": ["Hf", "Lu", "Zr"], "nearest_dopant_A": 2.0}], "effective_polar_frequency_per_cm": 306, "ions'_part_of_the_permittivity_33": {"linear": 19.4, "between fields of ±1 MV/cm": 19.4}, "with_the_ions_clamped": {"e33_C_per_m2": 0.6, "C33_GPa": 432}, "ions'_part_of_e33_C_per_m2": {"linear": -1.95, "between strains of ±0.5%": -1.95}}}, "tetragonal (P4₂/nmc)": {"mean_static_permittivity": {"r²SCAN+rVV10": 46.7, "r²SCAN": 59.0, "PBEsol": 49.8, "LDA": 39.0, "HSE06": 50.1}, "static_permittivity's_principal_values": {"r²SCAN+rVV10": [20.0, 54.7, 65.3], "r²SCAN": [19.9, 65.7, 91.2], "PBEsol": [21.5, 58.6, 69.2], "LDA": [22.0, 45.6, 49.4], "HSE06": [20.2, 58.2, 71.9]}, "mean_optical_permittivity": {"r²SCAN+rVV10": 4.89, "r²SCAN": 4.86, "PBEsol": 5.32, "LDA": 5.35, "HSE06": 4.55}, "Hill_bulk_and_shear_moduli_GPa": {"r²SCAN+rVV10": [200, 73]}, "gap_eV": {"r²SCAN+rVV10": 4.51, "r²SCAN": 4.55, "PBEsol": 3.98, "LDA": 3.89, "HSE06": 5.78}, "lattice_constants_A": {"r²SCAN+rVV10": [5.163, 5.075, 5.08], "r²SCAN": [5.188, 5.087, 5.092], "PBEsol": [5.15, 5.068, 5.073], "LDA": [5.086, 5.027, 5.034], "HSE06": [5.17, 5.079, 5.084]}, "share_of_Hf_and_Zr_with_eight_bonds_of_those_that_vacancies_allow": {"r²SCAN+rVV10": 0.99, "r²SCAN": 0.99, "PBEsol": 0.99, "LDA": 0.99, "HSE06": 0.99}, "what_explains_them_in_r²SCAN+rVV10": {"volume_per_cation_site_A3": 33.28, "density_g_per_cm3": 8.427, "by_element": {"Lu": {"coordination": 7.6, "bond_A": 2.281, "bader_charge_e": 2.24, "mean_born_charge_e": 3.94, "shift_against_O_pm_per_MV_per_cm": 2.09}, "Hf": {"coordination": 6.6, "bond_A": 2.138, "bader_charge_e": 2.73, "mean_born_charge_e": 5.28, "shift_against_O_pm_per_MV_per_cm": 2.29}, "Zr": {"coordination": 6.9, "bond_A": 2.161, "bader_charge_e": 2.7, "mean_born_charge_e": 5.39, "shift_against_O_pm_per_MV_per_cm": 2.13}, "O": {"coordination": 3.4, "bond_A": 2.157, "bader_charge_e": -1.36, "mean_born_charge_e": -2.67}}, "largest_shear_stress_that_the_held_shape_leaves_GPa": 0.4, "anions'_mean_tetragonal_shift_along_a_b_c_A": [0.22, 0.01, 0.04], "vacancies'_and_guest_anions'_sites": [{"what": "anion vacancy", "bonded_sites": ["Hf", "Hf", "Zr", "Zr"], "nearest_dopant_A": 4.0}], "effective_polar_frequency_per_cm": 201, "ions'_part_of_the_permittivity_33": {"linear": 54.6, "between fields of ±1 MV/cm": 55.2}}}, "monoclinic (P2₁/c)": {"mean_static_permittivity": {"r²SCAN+rVV10": 18.2, "r²SCAN": 18.6, "PBEsol": 19.1, "LDA": 18.1, "HSE06": 17.9}, "static_permittivity's_principal_values": {"r²SCAN+rVV10": [15.2, 19.0, 20.3], "r²SCAN": [15.6, 19.4, 20.7], "PBEsol": [16.0, 19.9, 21.4], "LDA": [15.1, 18.8, 20.3], "HSE06": [15.3, 18.6, 19.8]}, "mean_optical_permittivity": {"r²SCAN+rVV10": 4.67, "r²SCAN": 4.63, "PBEsol": 5.05, "LDA": 5.07, "HSE06": 4.33}, "Hill_bulk_and_shear_moduli_GPa": {"r²SCAN+rVV10": [187, 94]}, "gap_eV": {"r²SCAN+rVV10": 3.82, "r²SCAN": 3.88, "PBEsol": 3.41, "LDA": 3.37, "HSE06": 5.0}, "lattice_constants_A": {"r²SCAN+rVV10": [5.295, 5.132, 5.203], "r²SCAN": [5.325, 5.153, 5.202], "PBEsol": [5.299, 5.133, 5.192], "LDA": [5.243, 5.087, 5.159], "HSE06": [5.324, 5.157, 5.189]}, "what_explains_them_in_r²SCAN+rVV10": {"angles_deg": [90.0, 90.0, 99.1], "volume_per_cation_site_A3": 34.9, "density_g_per_cm3": 8.034, "by_element": {"Lu": {"coordination": 6.3, "bond_A": 2.202, "bader_charge_e": 2.2, "mean_born_charge_e": 3.78, "shift_against_O_pm_per_MV_per_cm": 0.46}, "Hf": {"coordination": 6.7, "bond_A": 2.126, "bader_charge_e": 2.72, "mean_born_charge_e": 5.14, "shift_against_O_pm_per_MV_per_cm": 0.52}, "Zr": {"coordination": 6.6, "bond_A": 2.139, "bader_charge_e": 2.68, "mean_born_charge_e": 5.23, "shift_against_O_pm_per_MV_per_cm": 0.56}, "O": {"coordination": 3.4, "bond_A": 2.136, "bader_charge_e": -1.36, "mean_born_charge_e": -2.59}}, "largest_shear_stress_that_the_held_shape_leaves_GPa": 0.3, "vacancies'_and_guest_anions'_sites": [{"what": "anion vacancy", "bonded_sites": ["Hf", "Lu", "Zr"], "nearest_dopant_A": 2.0}], "effective_polar_frequency_per_cm": 345, "ions'_part_of_the_permittivity_33": {"linear": 14.2, "between fields of ±1 MV/cm": 14.2}}}}, "changes": {"from": "Hf0.5Zr0.5O2, stress-free", "the polar phase's mean static permittivity": {"r²SCAN+rVV10": -0.3, "r²SCAN": -0.3, "PBEsol": -0.3, "LDA": -0.2, "HSE06": -0.3, "methods_agree_on_the_sign": "too close to tell"}, "the polar phase's e33, in C/m²": {"r²SCAN+rVV10": 0.17, "r²SCAN": 0.19, "PBEsol": 0.18, "LDA": 0.17, "HSE06": 0.2, "methods_agree_on_the_sign": "yes"}, "the polar phase's d33 with its plane clamped, in pm/V": {"r²SCAN+rVV10": 0.37, "r²SCAN": 0.42, "PBEsol": 0.4, "LDA": 0.4, "HSE06": 0.42, "methods_agree_on_the_sign": "yes"}, "the tetragonal phase's mean static permittivity": {"r²SCAN+rVV10": -13.5, "r²SCAN": -18.3, "PBEsol": -13.6, "LDA": -7.2, "HSE06": -12.8, "methods_agree_on_the_sign": "yes"}, "the monoclinic phase's mean static permittivity": {"r²SCAN+rVV10": -0.3, "r²SCAN": -0.2, "PBEsol": -0.3, "LDA": -0.4, "HSE06": -0.2, "methods_agree_on_the_sign": "too close to tell"}}, "r²SCAN+rVV10_structure_of_the_polar_phase": {"cell_A": [[10.511, 0.0, 0.0], [0.0, 10.101, 0.0], [0.0, 0.0, 10.171]], "fractional_positions": {"Lu": "0.9865 0.9941 0.9982; 0.7696 0.4801 0.7413", "Hf": "0.9840 0.9902 0.5020; 0.0184 0.7594 0.2506; 0.9843 0.4909 0.4971; 0.0164 0.2575 0.7504; 0.7352 0.7583 0.4990; 0.7338 0.2562 0.4980; 0.4984 0.7637 0.7403; 0.5145 0.7587 0.2488; 0.4863 0.4907 0.0026; 0.4863 0.4886 0.5032; 0.5166 0.2582 0.7513; 0.2662 0.9908 0.2480; 0.2338 0.7583 0.0002; 0.2319 0.7584 0.4982; 0.2331 0.2610 0.0029", "Zr": "0.0156 0.7565 0.7510; 0.9844 0.4914 0.0000; 0.0173 0.2583 0.2490; 0.7659 0.9890 0.7477; 0.7681 0.9941 0.2551; 0.7413 0.7671 0.0175; 0.7657 0.4920 0.2517; 0.7358 0.2584 0.0018; 0.4841 0.9920 0.9968; 0.4838 0.9941 0.4974; 0.5147 0.2592 0.2497; 0.2597 0.9934 0.7501; 0.2673 0.4893 0.7508; 0.2673 0.4928 0.2514; 0.2335 0.2575 0.4997", "O": "0.8591 0.8507 0.8742; 0.8824 0.8520 0.6246; 0.8688 0.8545 0.3781; 0.8811 0.8527 0.1327; 0.9249 0.5962 0.8250; 0.8220 0.5911 0.5592; 0.9369 0.5890 0.3158; 0.8136 0.5891 0.0662; 0.8735 0.3453 0.8760; 0.8855 0.3504 0.6211; 0.8652 0.3558 0.3752; 0.8841 0.3597 0.1263; 0.9319 0.0868 0.8047; 0.8130 0.0845 0.5635; 0.9356 0.0902 0.3234; 0.8135 0.0940 0.0780; 0.6151 0.8595 0.8731; 0.6289 0.8901 0.6249; 0.6152 0.8911 0.3756; 0.6325 0.8995 0.1271; 0.5802 0.6481 0.5912; 0.6841 0.6626 0.3203; 0.5718 0.6579 0.0720; 0.6162 0.3943 0.8757; 0.6294 0.3836 0.6204; 0.6167 0.3954 0.3750; 0.6332 0.3939 0.1257; 0.6786 0.1516 0.8252; 0.5667 0.1560 0.5724; 0.6813 0.1604 0.3224; 0.5634 0.1605 0.0690; 0.3616 0.8557 0.8713; 0.3782 0.8569 0.6193; 0.3646 0.8545 0.3710; 0.3863 0.8554 0.1213; 0.4467 0.5921 0.8246; 0.3253 0.5959 0.5752; 0.4366 0.5928 0.3262; 0.3209 0.5925 0.0717; 0.3687 0.3555 0.8754; 0.3847 0.3552 0.6257; 0.3681 0.3578 0.3768; 0.3830 0.3562 0.1252; 0.4345 0.0856 0.8155; 0.3154 0.0902 0.5689; 0.4337 0.0893 0.3182; 0.3173 0.0890 0.0676; 0.1186 0.8878 0.8712; 0.1319 0.8932 0.6221; 0.1164 0.8952 0.3752; 0.1390 0.8894 0.1279; 0.1853 0.6548 0.8226; 0.0711 0.6561 0.5705; 0.1841 0.6599 0.3222; 0.0665 0.6613 0.0703; 0.1184 0.3943 0.8752; 0.1342 0.3944 0.6256; 0.1171 0.3942 0.3749; 0.1361 0.4000 0.1254; 0.1823 0.1602 0.8239; 0.0671 0.1584 0.5704; 0.1862 0.1595 0.3190; 0.0710 0.1692 0.0732"}}, "run_times": ["one phase's search with PET-MAD, and its r²SCAN+rVV10 relaxations in our DFT code, 6 runs (95 atoms): 791 to 2,570 s each on 4 vCPUs (AMD EPYC).", "r²SCAN+rVV10 relaxations and responses to fields and strains, for 3 phases, in our DFT code (95 atoms): 3,403 s on 16 vCPUs (AMD EPYC).", "the phases relaxed again in r²SCAN, in our DFT code, with steps from PET-MAD (95 atoms): 232 s on 4 vCPUs (AMD EPYC).", "r²SCAN relaxations and responses to fields and strains, for 3 phases, in our DFT code (95 atoms): 1,888 s on 16 vCPUs (AMD EPYC).", "the phases relaxed again in PBEsol, in our DFT code, with steps from PET-MAD (95 atoms): 176 s on 4 vCPUs (AMD EPYC).", "PBEsol relaxations and responses to fields and strains, for 3 phases, in our DFT code (95 atoms): 1,681 s on 16 vCPUs (AMD EPYC).", "the phases relaxed again in LDA, in our DFT code, with steps from PET-MAD (95 atoms): 210 s on 4 vCPUs (AMD EPYC).", "LDA relaxations and responses to fields and strains, for 3 phases, in our DFT code (95 atoms): 904 s on 16 vCPUs (AMD EPYC).", "HSE06 relaxations and responses to fields and strains, for 3 phases, in our DFT code (95 atoms): 459 s on one H200."]}